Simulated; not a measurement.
{"material": "amorphous SiO₂/largely crystalline HfO₂ with an oxide layer of 75% Ce and 25% V", "family": "dipole layers between amorphous silica and largely crystalline hafnia", "design": {"dopant": "V", "codopant": "Ce", "share": 75}, "added_cations_1e14_per_cm2": {"Ce": 5.44, "V": 1.81}, "method": "Learned potentials made this structure. NEP89 quenched the two films, and PET-MAD relaxed them, and then, with every mass set to 25 u, melted the middle of the stack at 5000 K, held it at 3200 K for 4.5 ps, cooled it to 1400 K in 9 ps and then to 100 K, and relaxed it. r²SCAN at 500 eV (PAW, Γ point, dipole correction) then relaxed it for up to 12 steps, towards 0.12 eV/Å. Atoms tagged 0 stayed where the potentials put them, and those tagged 2 moved as one body. The undoped stacks' and crystalline oxides' values were calculated beforehand in the DFT code, with the same PAW files. A threshold shift is the vacuum step of a blank, which is the same stack with a layer of HfO₂, less this stack's.", "check_against_measurements": "This method missed its check: for six elements, differences between mean shifts were 0.32 V off, where 0.25 was allowed and predicting no change gives 0.44. That supports a large change's direction, and not its size. The other quantities are unchecked. No measured shift was compared for Ce. No measured shift was compared for V.", "limits": "There is no silicon channel, gate metal or fixed charge, and the layer was put at the interface by hand. The potentials have no explicit long-range electrostatics. PET-MAD's energies favour large dipoles more than r²SCAN's do, so it probably exaggerates differences between layers. The slab's free faces can set its gap. The melt's height is fixed by an assumed volume for each oxide, which the added thickness mostly repeats.", "note": "This is one small glass. Its step scatters from glass to glass by 0.6 to 1.2 V, depending on the layer, so only the mean of many is a prediction. A state's shares are as the DFT code divides it among the atoms, and another division would give other shares.", "zero_of_the_shifts": "The blank only adds HfO₂ to HfO₂, which should shift nothing, yet its vacuum step lies 0.26 ± 0.05 V from that of the stack with no layer, for an unknown cause. So the zero of these shifts is unsure by about that much, and those from the blank were mostly more negative than the measured ones.", "threshold_shift_of_all_cells_V": {"mean": -0.461, "standard_error": 0.061, "cells": 122, "mean_from_the_stack_with_no_layer": -0.198}, "r2SCAN": {"vacuum_step_hafnia_less_silica_eV": -1.334, "slab_gap_eV": 1.604, "highest_filled_state_shares": {"O": 0.94, "Si": 0.0, "Hf": 0.03, "Ce": 0.01, "V": 0.01}, "lowest_empty_state_shares": {"O": 0.03, "Si": 0.0, "Hf": 0.0, "Ce": 0.96, "V": 0.01}, "threshold_shift_V": -0.191, "largest_force_left_eV_per_angstrom": 0.089, "dopants": {"Ce": {"effective_coordination_number": 4.61, "oxygen_bond_angstrom": 2.215, "share_of_its_oxygens_on_Si": 0.55, "share_of_its_oxygens_on_Hf": 0.23}, "V": {"effective_coordination_number": 3.92, "oxygen_bond_angstrom": 1.737, "share_of_its_oxygens_on_Si": 0.22, "share_of_its_oxygens_on_Hf": 0.33}}, "Si_O_Si_bridges": 41, "oxygens_on_one_Si": 14, "O_O_bonds": 0}, "structure_from_the_learned_potentials": {"cell_angstrom": [10.5, 10.5, 30.0], "elements": "O Si Si O O O Si O O O O Si O Si Si O Si Si O O O Si Si O O O O O O O O O Si O O O Si Si O O O Si O O O O Si O Si O Si O O O O Si O O Si Si O O Si Si O O Si O Si O O O Hf O O Hf O O Hf O O O Hf Hf Hf O O Hf O O Hf O O Hf O O O Hf O O O O O O Hf Hf O O O O O O O O O O O Hf Hf O O O O O O Hf Hf O O Hf O O Hf Hf Hf O O O O Hf O Hf Hf Hf O Ce O O Ce O V O O O O O O O O O Ce O O O Ce Ce O Ce V", "tags": "1101111001111010111110111011011110010100000000110000011001111100100100001221221122211221221112221111111221112112122212211121221222112222211112211111111111111111111111111", "positions_angstrom": [[1.689, 2.685, 9.714], [1.808, 8.234, 9.657], [0.545, 3.571, 9.012], [1.716, 1.123, 11.816], [10.234, 4.295, 10.227], [6.172, 1.998, 12.155], [4.911, 1.084, 11.66], [4.433, 6.752, 5.425], [5.133, 9.379, 5.921], [0.683, 7.778, 10.716], [4.869, 5.547, 9.669], [9.806, 4.136, 11.812], [9.914, 0.299, 13.072], [8.955, 9.348, 7.062], [7.794, 8.037, 10.546], [5.259, 4.156, 5.481], [6.916, 5.997, 16.015], [3.124, 9.411, 12.115], [6.312, 6.801, 14.749], [5.35, 10.376, 10.715], [8.276, 3.734, 12.135], [8.358, 6.497, 8.315], [2.842, 4.115, 13.674], [5.879, 4.444, 12.803], [3.97, 2.075, 10.799], [4.256, 7.725, 7.862], [8.613, 6.769, 9.882], [7.06, 7.504, 11.848], [6.817, 6.023, 8.239], [4.01, 0.198, 12.695], [1.478, 4.073, 14.626], [1.92, 9.03, 13.155], [6.223, 10.225, 9.408], [9.848, 2.943, 8.038], [9.446, 10.3, 8.276], [6.707, 8.674, 9.455], [4.066, 5.213, 5.859], [2.438, 2.423, 11.124], [5.896, 3.523, 7.891], [5.955, 1.586, 5.966], [10.474, 4.151, 5.748], [6.244, 3.152, 6.346], [1.408, 8.662, 8.099], [2.59, 8.597, 5.858], [10.284, 9.016, 6.136], [8.441, 7.936, 7.636], [6.728, 3.531, 11.791], [9.939, 1.105, 10.535], [6.064, 0.06, 6.58], [7.864, 3.404, 6.159], [1.165, 8.214, 6.566], [2.559, 4.74, 5.412], [1.379, 4.453, 7.915], [7.485, 0.738, 9.588], [2.478, 3.697, 12.12], [1.242, 4.994, 6.363], [0.971, 6.608, 6.394], [2.607, 6.777, 9.534], [0.104, 1.268, 12.008], [8.958, 0.095, 9.788], [8.829, 9.276, 10.729], [6.722, 3.94, 10.22], [9.262, 3.897, 6.823], [3.867, 6.323, 8.652], [2.666, 9.379, 10.486], [5.434, 0.229, 8.079], [4.122, 8.143, 6.264], [10.277, 5.445, 12.602], [6.134, 4.733, 8.953], [9.126, 5.378, 7.465], [7.634, 10.082, 6.422], [3.843, 5.244, 7.458], [3.91, 2.385, 19.392], [5.503, 7.729, 22.772], [5.501, 10.452, 22.578], [0.036, 2.41, 19.08], [9.002, 7.729, 22.77], [7.254, 5.243, 24.533], [0.257, 7.675, 19.152], [3.75, 3.792, 20.944], [9.005, 10.452, 22.579], [0.252, 2.802, 24.583], [9.002, 3.95, 24.16], [9.2, 5.059, 20.49], [7.207, 2.061, 18.998], [3.751, 5.243, 24.533], [9.0, 2.478, 22.77], [3.574, 7.866, 18.66], [3.751, 8.051, 24.585], [7.252, 2.801, 24.588], [9.003, 10.204, 20.443], [0.195, 1.162, 20.872], [9.82, 9.819, 15.632], [9.004, 9.199, 24.162], [0.253, 8.051, 24.585], [0.253, 10.494, 24.536], [5.548, 8.47, 19.015], [2.15, 5.107, 20.439], [8.635, 3.454, 19.472], [7.182, 6.091, 20.711], [8.997, 8.825, 18.862], [7.29, 9.04, 20.714], [1.697, 9.136, 18.562], [0.251, 5.244, 24.533], [2.003, 3.949, 24.16], [7.431, 7.606, 19.098], [4.231, 2.83, 17.156], [5.429, 0.901, 18.984], [7.252, 10.492, 24.536], [3.71, 1.068, 20.944], [4.721, 5.935, 18.58], [9.004, 5.203, 22.576], [3.788, 6.408, 20.967], [2.003, 10.452, 22.578], [5.503, 5.203, 22.577], [5.503, 2.478, 22.773], [7.287, 1.103, 20.88], [5.503, 3.95, 24.16], [7.252, 6.614, 23.06], [3.314, 8.153, 16.724], [5.788, 3.489, 19.438], [0.296, 6.382, 20.941], [2.003, 2.477, 22.77], [0.472, 3.916, 20.356], [3.752, 2.802, 24.586], [3.752, 1.363, 23.061], [5.289, 5.127, 20.494], [7.253, 8.051, 24.587], [2.001, 5.203, 22.577], [2.003, 9.199, 24.161], [0.808, 7.009, 14.631], [3.57, 9.148, 20.335], [0.251, 6.613, 23.059], [5.503, 9.199, 24.162], [0.251, 1.363, 23.06], [2.002, 7.729, 22.769], [3.752, 10.493, 24.536], [2.171, 0.405, 15.911], [1.981, 1.488, 18.938], [1.905, 10.354, 20.328], [7.681, 1.189, 14.707], [7.251, 1.363, 23.062], [3.752, 6.614, 23.059], [5.462, 10.015, 20.451], [5.772, 4.796, 16.324], [5.405, 6.595, 12.887], [0.307, 7.185, 17.098], [2.03, 6.582, 19.078], [10.473, 5.422, 15.909], [9.036, 1.014, 18.822], [9.359, 0.67, 14.746], [3.021, 5.274, 16.437], [10.323, 1.908, 15.266], [8.32, 5.214, 15.671], [3.997, 8.024, 12.187], [0.272, 9.12, 20.68], [0.435, 3.444, 17.366], [7.071, 6.95, 17.284], [0.016, 2.818, 12.417], [3.8, 3.026, 14.428], [2.009, 2.369, 16.104], [3.27, 5.669, 13.45], [7.027, 2.301, 17.016], [9.142, 6.284, 18.984], [1.384, 6.906, 12.574], [1.486, 8.829, 15.961], [2.902, 4.089, 18.723], [6.112, 2.668, 15.322], [4.151, 4.67, 17.379]]}, "structure_after_r2SCAN": {"cell_angstrom": [10.5, 10.5, 30.0], "elements": "O Si Si O O O Si O O O O Si O Si Si O Si Si O O O Si Si O O O O O O O O O Si O O O Si Si O O O Si O O O O Si O Si O Si O O O O Si O O Si Si O O Si Si O O Si O Si O O O Hf O O Hf O O Hf O O O Hf Hf Hf O O Hf O O Hf O O Hf O O O Hf O O O O O O Hf Hf O O O O O O O O O O O Hf Hf O O O O O O Hf Hf O O Hf O O Hf Hf Hf O O O O Hf O Hf Hf Hf O Ce O O Ce O V O O O O O O O O O Ce O O O Ce Ce O Ce V", "tags": "1101111001111010111110111011011110010100000000110000011001111100100100001221221122211221221112221111111221112112122212211121221222112222211112211111111111111111111111111", "positions_angstrom": [[1.674, 2.64, 9.664], [1.831, 8.276, 9.631], [0.545, 3.571, 9.012], [1.707, 1.147, 11.803], [10.26, 4.339, 10.21], [6.159, 2.033, 12.122], [4.918, 1.106, 11.618], [4.433, 6.752, 5.425], [5.133, 9.379, 5.921], [0.676, 7.844, 10.669], [4.867, 5.55, 9.67], [9.824, 4.193, 11.79], [9.86, 0.446, 13.092], [8.955, 9.348, 7.062], [7.816, 8.072, 10.513], [5.259, 4.156, 5.481], [6.822, 6.269, 15.867], [3.076, 9.501, 12.078], [6.246, 7.073, 14.59], [5.383, 10.382, 10.716], [8.31, 3.731, 12.109], [8.358, 6.497, 8.315], [2.793, 4.19, 13.539], [5.973, 4.436, 12.916], [3.97, 2.064, 10.731], [4.256, 7.725, 7.862], [8.625, 6.786, 9.876], [7.056, 7.541, 11.8], [6.817, 6.023, 8.239], [3.997, 0.256, 12.66], [1.461, 4.22, 14.506], [1.856, 9.154, 13.106], [6.242, 10.247, 9.396], [9.848, 2.943, 8.038], [9.446, 10.3, 8.276], [6.733, 8.702, 9.421], [4.066, 5.213, 5.859], [2.44, 2.417, 11.061], [5.896, 3.523, 7.891], [5.955, 1.586, 5.966], [10.474, 4.151, 5.748], [6.244, 3.152, 6.346], [1.408, 8.662, 8.099], [2.59, 8.597, 5.858], [10.284, 9.016, 6.136], [8.441, 7.936, 7.636], [6.755, 3.552, 11.811], [9.929, 1.16, 10.527], [6.064, 0.06, 6.58], [7.864, 3.404, 6.159], [1.165, 8.214, 6.566], [2.559, 4.74, 5.412], [1.379, 4.453, 7.915], [7.491, 0.774, 9.572], [2.481, 3.738, 11.993], [1.242, 4.994, 6.363], [0.971, 6.608, 6.394], [2.628, 6.811, 9.558], [0.095, 1.34, 11.995], [8.964, 0.132, 9.778], [8.837, 9.316, 10.726], [6.707, 3.986, 10.253], [9.262, 3.897, 6.823], [3.867, 6.323, 8.652], [2.654, 9.453, 10.446], [5.434, 0.229, 8.079], [4.122, 8.143, 6.264], [10.241, 5.531, 12.557], [6.134, 4.733, 8.953], [9.126, 5.378, 7.465], [7.634, 10.082, 6.422], [3.843, 5.244, 7.458], [3.802, 2.761, 19.168], [5.38, 8.116, 22.545], [5.379, 10.84, 22.352], [-0.107, 2.79, 18.916], [8.88, 8.116, 22.544], [7.132, 5.63, 24.306], [0.144, 8.062, 18.944], [3.631, 4.193, 20.696], [8.882, 10.839, 22.352], [0.129, 3.189, 24.356], [8.88, 4.337, 23.933], [9.082, 5.458, 20.272], [7.087, 2.446, 18.802], [3.629, 5.631, 24.307], [8.878, 2.866, 22.544], [3.459, 8.231, 18.488], [3.629, 8.439, 24.359], [7.13, 3.188, 24.362], [8.879, 10.576, 20.229], [0.086, 1.555, 20.65], [9.682, 10.04, 15.625], [8.881, 9.586, 23.935], [0.131, 8.438, 24.358], [0.131, 10.881, 24.309], [5.434, 8.855, 18.806], [2.028, 5.486, 20.214], [8.514, 3.832, 19.293], [7.067, 6.48, 20.487], [8.882, 9.202, 18.649], [7.176, 9.412, 20.509], [1.613, 9.498, 18.382], [0.129, 5.631, 24.307], [1.881, 4.336, 23.933], [7.317, 7.986, 18.89], [4.122, 3.131, 16.964], [5.317, 1.282, 18.779], [7.13, 10.879, 24.309], [3.58, 1.457, 20.716], [4.587, 6.3, 18.355], [8.882, 5.59, 22.349], [3.675, 6.802, 20.722], [1.881, 10.839, 22.352], [5.381, 5.59, 22.351], [5.381, 2.865, 22.546], [7.16, 1.479, 20.668], [5.381, 4.337, 23.934], [7.13, 7.001, 22.833], [3.21, 8.486, 16.547], [5.67, 3.883, 19.201], [0.177, 6.776, 20.717], [1.881, 2.865, 22.544], [0.351, 4.314, 20.148], [3.63, 3.189, 24.36], [3.63, 1.75, 22.835], [5.178, 5.514, 20.272], [7.131, 8.438, 24.361], [1.879, 5.59, 22.35], [1.88, 9.586, 23.934], [0.802, 7.147, 14.516], [3.461, 9.529, 20.155], [0.129, 7.0, 22.832], [5.381, 9.587, 23.935], [0.129, 1.75, 22.834], [1.88, 8.117, 22.542], [3.63, 10.88, 24.31], [2.132, 0.667, 15.692], [1.856, 1.861, 18.681], [1.798, 10.728, 20.107], [7.554, 1.395, 14.622], [7.129, 1.751, 22.835], [3.63, 7.001, 22.833], [5.349, 10.394, 20.239], [5.693, 5.058, 16.143], [5.371, 6.643, 12.756], [0.216, 7.527, 16.905], [1.906, 6.94, 18.85], [10.4, 5.676, 15.816], [8.912, 1.393, 18.623], [9.232, 0.887, 14.728], [2.986, 5.646, 16.178], [10.173, 2.14, 15.257], [8.256, 5.544, 15.566], [3.912, 8.093, 12.166], [0.154, 9.512, 20.471], [0.318, 3.833, 17.21], [6.916, 7.238, 17.127], [0.067, 2.893, 12.389], [3.758, 3.125, 14.3], [1.924, 2.597, 16.052], [3.281, 5.717, 13.288], [6.966, 2.658, 16.834], [9.037, 6.662, 18.759], [1.377, 6.97, 12.49], [1.403, 9.092, 15.7], [2.768, 4.444, 18.458], [5.956, 2.897, 15.158], [4.05, 5.023, 17.18]]}, "run_times": ["melt and quench of 2 cells with the learned potential PET-MAD, 64 runs (169 atoms): 2,076 to 7,426 s each on 4 vCPUs (AMD EPYC, Intel Xeon).", "r²SCAN relaxation, 126 runs (169 atoms): 527 to 4,284 s each on 16 vCPUs (AMD EPYC, Intel Xeon).", "HSE06 single point, 4 runs (169 atoms): 1,064 to 1,341 s each on 16 vCPUs (AMD EPYC, Intel Xeon).", "r²SCAN relaxation, with no result as it passed its time limit: 21,604 s on 16 vCPUs (Intel Xeon)."]}